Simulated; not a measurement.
{"formula": "MgHgS2", "space_group": "P3m1", "property": "point defect", "of": {"defect": "La on Hg's site"}, "method": {"name": "DD-RSH-CAM supercell at one k-point, with the atoms held where r²SCAN left them after a search in PBEsol, and corrected for its size", "program": "VASP 6.6.1, with our DFT code for the band gap and the permittivities, and pydefect 0.10.1 for the correction", "known_error": "Seventeen donors' levels were 0.19 eV from measured ones on average, but the six deeper than 0.1 eV were 0.4 off and the worst 1.7."}, "notes": ["Charges from +1 to −1 were calculated, in a supercell of 48 atoms whose images lie 10.6 Å apart. There, at one mean-value k-point, away from Γ, VASP relaxed eleven defect structures with PBEsol, and then, with r²SCAN, the best at each charge that the defect held. A relaxation stops, often at its first step in the second functional, once it is predicted to gain under 4 meV more in the first or 8 meV in the second, and that gain is counted. One that runs out of steps may have up to 50 meV left. The size correction (after Kumagai and Oba) uses a static permittivity of 10.0 to 12.1 by axis.", "Only the nearest neighbours are listed, so longer bonds may be left out.", "A shallow level's depth isn't the hybrid's own, since the model takes its mass and permittivity from the study in r²SCAN."], "caution": "Some of these results are doubtful; see the notes after them.", "values": {"host_band_gap_eV": 2.3, "stable_charges": [1, 0], "transition_levels": [{"charges": "+1/0", "above_valence_band_eV": 2.29, "below_conduction_band_eV": 0.02, "kind": "shallow donor"}]}, "structure": {"cell": {"a": 4.108, "c": 6.66}, "sites": [["Mg", "1a", 0, 0, 0], ["Hg", "1b", "1/3", "2/3", 0.4892], ["S", "1a", 0, 0, 0.6309], ["S", "1b", "1/3", "2/3", 0.105]], "relaxed_in": "r²SCAN", "starting_structure": "a calculated one from the Open Quantum Materials Database"}, "ground_state": {"method": "r²SCAN", "program": "our DFT code", "energy_above_hull_meV_per_atom": 40, "magnetic_order": "none"}, "notes_on_the_results": {"notes": ["VASP then ran DD-RSH-CAM on three of the defect's structures and on the perfect cell, with the atoms held. Those are the states that were stable in r²SCAN or might become so, with any other spin that lay lowest in PBEsol but that neither of the two could hold, and the hybrid hasn't tested any other charge. The valence-band top is the perfect cell's highest level, moved by r²SCAN's step from its k-point to the true top, and the gap of 2.3 eV is DD-RSH-CAM's by our DFT code. These values leave out spin–orbit coupling, which narrows the ground state's gap by 0.03 eV. DD-RSH-CAM's share of exact exchange falls from 100% at short range to 18% at long range, which is the inverse of the crystal's electronic permittivity, and is half way between at 0.4 Å.", "As the Fermi level rises through the gap, the defect's charge goes from +1 to 0. (+1/0) is shallow: no deeper state of its electron was found, and a hydrogen-like model with a calculated band mass of 0.16 free-electron masses binds it by roughly 0.017 eV. No negative state was found to be stable in the gap (though the crossing (+1/−1) lies only 0.38 eV inside the conduction band).", "Counting from the valence-band top, the study from r²SCAN's energies, in HSE06's gap of 1.7 eV, has (+1/0) shallow, about 0.017 eV from the conduction-band bottom by a hydrogen-like model.", "At a charge of +1, it has 4 S at 2.72 to 2.80 Å, where Hg had 4 S at 2.55 Å, and lies 0.3 Å off the site.", "In DD-RSH-CAM some of the charge is in a band at a charge of 0, so that state is left out.", "Where La has a partly filled d or f shell, its levels are less sure, since its structures and spins come from semilocal functionals, and a hybrid too can misplace such a shell. At a charge of −1 the extra electrons spread widely from each of the search's usual starting structures that settled in PBEsol, whose conduction band lies too low. So four distorted starting structures were relaxed again at a k-point where that band lies 0.64 eV higher. The lowest structure that kept those electrons localised was relaxed in r²SCAN at the usual k-point, and kept them there too.", "These further numbers aren't settled. A state at a charge of 0 isn't counted, since some of the charge is in a band. If it is counted, then by DD-RSH-CAM's own states, at +1, 0 and −1, (+1/0) lies 0.60 eV inside the conduction band. The energy of so spread an electron depends on the cell. At its one k-point, the perfect crystal's lowest empty level lies 1.04 eV above the conduction-band bottom, and the electron gains up to 0.30 eV by exchange with itself.", "The remaining notes are on the crystal's structure and ground state.", "Another structure of this formula, one from Alexandria in space group Pna2_1, lies 5 meV per atom below the crystal.", "Without spin–orbit coupling, a narrow gap in r²SCAN of a compound of Sb, Te, Hg or Tl can be too wide as well as too narrow."]}, "run_times": {"this_property": ["Our DFT code, r²SCAN DFPT permittivity and Born charges with their ground state (4 atoms, 288 k-points, 1,125-point k-mesh for the density and further k-points of its own for the field's response): 47 s on 4 vCPUs (AMD EPYC).", "Our DFT code, RPA@r²SCAN dielectric matrix at one q-point with its ground state (4 atoms, 9 k-points, 874 empty bands, 150 eV screening cutoff): 25 s on 4 vCPUs (Intel Xeon).", "Our DFT code, DD-RSH-CAM single point (4 atoms, 196 k-points): 34 s on 16 vCPUs (Intel Xeon).", "Our DFT code, r²SCAN single point (4 atoms, 144 k-points): 5 s on 4 vCPUs (Intel Xeon).", "Our DFT code, HSE06 single point (4 atoms, 196 k-points): 22 s on 16 vCPUs (Intel Xeon).", "Our DFT code, r²SCAN single point with band energies (4 atoms, 240 k-points, bands at 4 k-points): 5 s on 4 vCPUs (Intel Xeon).", "Our DFT code, r²SCAN DFPT Γ-point phonons, permittivity and Born charges with their ground state (4 atoms, 288 k-points, 1,125-point k-mesh for the density and further k-points of its own for the field's response): 25 s on 16 vCPUs (AMD EPYC).", "pydefect, finite-size charge corrections, 13 runs: 2 to 3 s each on 4 vCPUs, summing to 28 s.", "Its runs, timed or not, include those on the perfect crystal, and the semilocal search for the defect's structures."]}}